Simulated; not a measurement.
{"formula": "CoRuP4", "space_group": "P2/m", "property": "orbital make-up of the electronic states", "method": {"name": "r²SCAN, with Löwdin's projections of the states", "program": "our DFT code", "known_error": "In our tests on 61 crystals, our DFT code and VASP agreed within 0.05 eV on a centre and 1 point on a share nine times in ten, but another choice of orbitals often changes a share by 10 to 60% of itself, and typically moves a centre by 0.1 eV, or by 0.3 for an early metal's d and 0.7 for a metal's p."}, "notes": ["Our DFT code projects the states on free atoms' orbitals, made orthogonal by Löwdin's method, and our own script averages over energy, so counts and shares are approximate.", "A shell's centre is the mean energy of the middle 80% of its filled states, over all its element's atoms, and its marks are the means around their 10% and 90% points. Its count includes its share of the bonds, so a formally empty shell has one too.", "Energies are from the Fermi level, and states are counted down to −12 eV, or −17 for P 3p. A shell may have gaps between its marks, so its centre is a mean and needn't be a level. Weight in a distant band can pull a mark far out, and the centre too.", "Densities of states are of both spins, and are converged to about 5%, except beside narrow peaks and in dips. Those at the Fermi level are averaged over about 0.1 eV, so beside a steep edge they take in its tail.", "The rest of the states lies in shells that aren't named, such as most elements' outer s, or in no orbital, as between the atoms. Most metals' empty p shells aren't projected on, so their neighbours' counts and shares take in part of that weight.", "The remaining notes are on the crystal's structure and ground state.", "r²SCAN puts the magnetic metals Cr, Fe and Co too low in energy beside many of their compounds, so one that has been made can seem unstable, most of all where that element is among its competing phases."], "structure": {"cell": {"a": 4.959, "b": 2.906, "c": 5.732, "beta": 89.97}, "sites": [["Co", "1a", 0, 0, 0], ["Ru", "1h", 0.5, 0.5, 0.5], ["P", "2m", 0.1604, 0, 0.6351], ["P", "2n", 0.3209, 0.5, 0.1199]], "relaxed_in": "r²SCAN", "starting_structure": "a guess, made by putting other elements into a structure that a learned potential had relaxed, and scaling its cell"}, "values": {"filled_shells": {"Co 3d": {"electrons_per_atom": 7.9, "centre_eV": -2.48, "lower_mark_eV": -4.8, "upper_mark_eV": -1.0}, "Ru 4d": {"electrons_per_atom": 7.3, "centre_eV": -3.36, "lower_mark_eV": -6.6, "upper_mark_eV": -1.5}, "P 3p": {"electrons_per_atom": 3.4, "centre_eV": -4.44, "lower_mark_eV": -8.9, "upper_mark_eV": -1.6}}, "states_at_the_fermi_level_per_eV_per_atom": 0.16, "mean_states_per_eV_per_atom_in_ranges_from_the_fermi_level": {"−1.5 to 0 eV": 0.38, "−0.3 to 0 eV": 0.21, "0 to 0.3 eV": 0.14, "0 to 1.5 eV": 0.3}, "shares_at_the_fermi_level_percent": {"Co 3d": 42, "P 3p": 39, "Ru 4d": 13, "the rest": 6}, "states_at_the_fermi_level_per_eV_per_atom_of_its_element": {"Co 3d": 0.41, "Ru 4d": 0.13, "P 3p": 0.097}}, "ground_state": {"method": "r²SCAN", "program": "our DFT code", "energy_above_hull_meV_per_atom": 34, "magnetic_order": "none"}, "notes_on_the_results": {"notes": ["Within 1.5 eV of the Fermi level the density of states, per eV and atom and averaged over about 0.1 eV, is highest (0.95) at the lower end of that range. Within 1.5 eV of the Fermi level it is lowest (0.024) at −0.70 eV."]}, "run_times": {"this_property": ["Our DFT code, r²SCAN single point with density of states (6 atoms, 504 k-points, 3,588-point k-mesh for the density of states): 19 s on 16 vCPUs (AMD EPYC)."]}}